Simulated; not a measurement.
{"material": "monolayer MoSSe (Se side down) on Ru(0001)", "family": "contacts to monolayer semiconductors", "design": {"channel": "Se-down-MoSSe", "contact": "Ru", "face": null}, "system": "monolayer MoSSe (Se side down) on Ru(0001)", "channel": "MoSSe (Se side down)", "contact": "Ru", "contact_structure": "hcp", "contact_face": "(0001)", "method": "One unstrained sheet on a slab of the contact, relaxed in r²SCAN+rVV10 by our DFT code, with 0.1 eV of Gaussian smearing, from a structure that the learned potential PET-MAD had chosen and relaxed. The free sheet's HSE06 band edges, with spin–orbit shifts from r²SCAN in VASP, are placed by the electrostatic potential at the sheet's innermost atoms. The values are the cells' weighted mean.", "check_against_measurements": {"summary": "Against published spectra of 18 monolayers on clean conductors (such as those of Bruix et al.), hole barriers were 0.20 eV off (root mean square, and 0.64 at worst), and the change from one channel to another 0.13 eV off, while three monolayer transistors' electron barriers (Xing et al. and Liu et al.) were 0.16 to 0.63 eV under the calculated ones. The change from one contact to another is much less sure: in those spectra it was 0.23 eV off, no better than predicting no change (0.20), and in devices, mostly of thicker flakes that were calculated as one sheet, it was 0.34 eV off against 0.42, a gain that rests on one laboratory's series, with only 5 of 14 large calculated changes measured at half their size or more. One more measured contact gave no result, as its relaxation didn't settle. A later comparison, with one spectrum each of MoSSe, WSSe, PtTe₂, phosphorene, arsenene and PbI₂ (such as that of Sakano et al.), was worse: their hole barriers were 0.38 eV off (0.73 for phosphorene), and a change of channel 0.41 eV, against 0.73 for predicting none. Beyond those, only the dichalcogenides of Mo and W, PtSe₂, InSe and GaSe were compared. The other properties, the metallic compounds and most of the other contacts weren't.", "properties": {"electron barrier": {"bar": "missed, with an error of 0.23 eV in a change of contact in spectra, against 0.20 for predicting no change, though it met the bar in devices and, over all the spectra, for a change of channel", "least_change_taken_as_resolved": "0.45 eV"}, "hole barrier": {"bar": "missed, with an error of 0.23 eV in a change of contact in spectra, against 0.20 for predicting no change, though it met the bar in devices and, over all the spectra, for a change of channel", "least_change_taken_as_resolved": "0.45 eV"}}, "failed": {"a barrier's change between two contacts, against spectra": "an error in a change of 0.23 eV, against a bar of 0.40 and 0.20 for predicting no change, though it beat that against devices"}}, "limits": "This is an ideal, clean and static contact to an undoped sheet, unlike a metal that is evaporated straight onto one. The free sheet's edges are moved rigidly, which leaves out the contact's screening of the gap and the mixing of their states. Barriers read from transistors can be far lower. Only pure Fe, Co and Ni have spin, and no charge density wave is looked for, though a contact's free top layer can relax into one. The sheet can shift one thin slab's work function by up to about 0.3 eV.", "notes": ["its edges are moved with the potential at its middle, so once carriers enter a band that lies on one side, the barriers can be off by about 0.3 eV"], "caution": "Some of these results are doubtful; see the notes after them.", "definitions": "The electron barrier is the sheet's conduction edge less the Fermi level, and the hole barrier the Fermi level less its valence edge. The spacing is between the two facing planes of atoms. The work of separation parts the two without letting either relax.", "free_sheet": {"structure": "Janus 2H", "lattice_A": [3.237, 3.237], "ionisation_energy_eV": 5.588, "electron_affinity_eV": 3.641}, "values": {"electron_barrier_eV": 0.941, "hole_barrier_eV": 1.007, "work_function_of_slab_underside_eV": 5.158, "vacuum_level_change_on_adding_sheet_eV": 0.098, "rigid_work_of_separation_J_per_m2": 1.395, "spacing_between_outer_planes_A": 2.432}, "cells": [{"contact_thickness": "5 planes", "contact_strains": [-0.0012, -0.0012], "area_A2": 81.65, "weight": 0.5, "values": {"electron_barrier_eV": 0.957, "hole_barrier_eV": 0.991, "work_function_of_slab_underside_eV": 5.153, "vacuum_level_change_on_adding_sheet_eV": 0.119, "rigid_work_of_separation_J_per_m2": 1.423, "spacing_between_outer_planes_A": 2.426}, "largest_force_eV_per_A": 0.025, "structure_from_learned_potential": {"cell_A": [[9.71, 0.0, 0.0], [-4.855, 8.409, 0.0], [0.0, 0.0, 28.185]], "symbols": ["Mo", "S", "Se", "Mo", "S", "Se", "Mo", "S", "Se", "Mo", "S", "Se", "Mo", "S", "Se", "Mo", "S", "Se", "Mo", "S", "Se", "Mo", "S", "Se", "Mo", "S", "Se", "Ru", "Ru", "Ru", "Ru", "Ru", "Ru", "Ru", "Ru", "Ru", "Ru", "Ru", "Ru", "Ru", "Ru", "Ru", "Ru", "Ru", "Ru", "Ru", "Ru", "Ru", "Ru", "Ru", "Ru", "Ru", "Ru", "Ru", "Ru", "Ru", "Ru", "Ru", "Ru", "Ru", "Ru", "Ru", "Ru", "Ru", "Ru", "Ru", "Ru", "Ru", "Ru", "Ru", "Ru", "Ru", "Ru", "Ru", "Ru", "Ru", "Ru", "Ru", "Ru", "Ru", "Ru", "Ru", "Ru", "Ru", "Ru", "Ru", "Ru", "Ru", "Ru", "Ru", "Ru", "Ru"], "positions_A": [[3.474, 7.695, 19.607], [3.489, 9.559, 21.142], [3.453, 9.59, 17.906], [1.841, 10.499, 19.65], [1.847, 12.381, 21.151], [1.78, 12.348, 17.933], [0.193, 13.277, 19.63], [0.221, 15.154, 21.131], [0.2, 15.131, 17.844], [6.709, 7.643, 19.603], [6.685, 9.507, 21.142], [6.75, 9.495, 17.911], [5.096, 10.477, 19.59], [5.081, 12.347, 21.101], [5.09, 12.328, 17.786], [3.466, 13.276, 19.578], [3.475, 15.127, 21.124], [3.495, 15.153, 17.869], [9.96, 7.68, 19.623], [9.95, 9.53, 21.185], [9.958, 9.56, 17.962], [8.323, 10.448, 19.652], [8.28, 12.346, 21.152], [8.311, 12.286, 17.932], [6.692, 13.277, 19.579], [6.722, 15.139, 21.127], [6.724, 15.204, 17.878], [-0.001, -0.001, 15.412], [2.592, 0.67, 15.452], [0.756, 2.608, 15.421], [-1.103, 4.511, 15.413], [-2.983, 6.463, 15.42], [5.219, 1.282, 15.476], [3.37, 3.273, 15.461], [1.487, 5.188, 15.413], [-0.408, 7.099, 15.436], [7.867, 1.908, 15.45], [6.014, 3.874, 15.461], [4.125, 5.833, 15.428], [2.22, 7.736, 15.442], [-0.374, 1.509, 13.377], [2.241, 2.156, 13.377], [0.374, 4.097, 13.377], [-1.494, 6.037, 13.377], [-3.361, 7.978, 13.377], [4.855, 2.803, 13.377], [2.988, 4.744, 13.377], [1.12, 6.684, 13.377], [4.108, 0.216, 13.377], [7.469, 3.45, 13.377], [5.602, 5.39, 13.377], [3.735, 7.331, 13.377], [6.722, 0.862, 13.377], [0.0, 0.0, 11.216], [2.614, 0.647, 11.216], [0.747, 2.587, 11.216], [-1.12, 4.528, 11.216], [-2.988, 6.468, 11.216], [5.228, 1.294, 11.216], [3.361, 3.234, 11.216], [1.494, 5.175, 11.216], [-0.374, 7.115, 11.216], [7.843, 1.941, 11.216], [5.975, 3.881, 11.216], [4.108, 5.822, 11.216], [2.241, 7.762, 11.216], [-0.374, 1.509, 9.059], [2.241, 2.156, 9.059], [0.374, 4.097, 9.059], [-1.494, 6.037, 9.059], [-3.361, 7.978, 9.059], [4.855, 2.803, 9.059], [2.988, 4.744, 9.059], [1.12, 6.684, 9.059], [4.108, 0.216, 9.059], [7.469, 3.45, 9.059], [5.602, 5.39, 9.059], [3.735, 7.331, 9.059], [6.722, 0.862, 9.059], [0.0, 0.0, 7.0], [2.614, 0.647, 7.0], [0.747, 2.587, 7.0], [-1.12, 4.528, 7.0], [-2.988, 6.468, 7.0], [5.228, 1.294, 7.0], [3.361, 3.234, 7.0], [1.494, 5.175, 7.0], [-0.374, 7.115, 7.0], [7.843, 1.941, 7.0], [5.975, 3.881, 7.0], [4.108, 5.822, 7.0], [2.241, 7.762, 7.0]]}, "structure_after_dft": {"cell_A": [[9.71, 0.0, 0.0], [-4.855, 8.409, 0.0], [0.0, 0.0, 28.185]], "symbols": ["Mo", "S", "Se", "Mo", "S", "Se", "Mo", "S", "Se", "Mo", "S", "Se", "Mo", "S", "Se", "Mo", "S", "Se", "Mo", "S", "Se", "Mo", "S", "Se", "Mo", "S", "Se", "Ru", "Ru", "Ru", "Ru", "Ru", "Ru", "Ru", "Ru", "Ru", "Ru", "Ru", "Ru", "Ru", "Ru", "Ru", "Ru", "Ru", "Ru", "Ru", "Ru", "Ru", "Ru", "Ru", "Ru", "Ru", "Ru", "Ru", "Ru", "Ru", "Ru", "Ru", "Ru", "Ru", "Ru", "Ru", "Ru", "Ru", "Ru", "Ru", "Ru", "Ru", "Ru", "Ru", "Ru", "Ru", "Ru", "Ru", "Ru", "Ru", "Ru", "Ru", "Ru", "Ru", "Ru", "Ru", "Ru", "Ru", "Ru", "Ru", "Ru", "Ru", "Ru", "Ru", "Ru", "Ru"], "positions_A": [[3.483, 7.703, 19.564], [3.5, 9.561, 21.097], [3.444, 9.603, 17.861], [1.849, 10.504, 19.627], [1.854, 12.395, 21.102], [1.777, 12.345, 17.891], [0.204, 13.291, 19.588], [0.23, 15.166, 21.08], [0.211, 15.146, 17.773], [6.715, 7.66, 19.563], [6.683, 9.516, 21.097], [6.766, 9.504, 17.865], [5.097, 10.478, 19.545], [5.088, 12.356, 21.036], [5.093, 12.334, 17.743], [3.466, 13.289, 19.531], [3.476, 15.133, 21.077], [3.507, 15.172, 17.832], [9.966, 7.684, 19.596], [9.954, 9.537, 21.147], [9.96, 9.568, 17.941], [8.324, 10.46, 19.63], [8.288, 12.364, 21.104], [8.323, 12.284, 17.893], [6.707, 13.289, 19.528], [6.736, 15.144, 21.076], [6.732, 15.223, 17.831], [0.001, -0.007, 15.401], [2.586, 0.678, 15.433], [0.763, 2.635, 15.411], [-1.086, 4.505, 15.402], [-2.987, 6.456, 15.407], [5.218, 1.281, 15.46], [3.368, 3.284, 15.443], [1.462, 5.183, 15.4], [-0.42, 7.087, 15.422], [7.87, 1.905, 15.43], [6.024, 3.872, 15.443], [4.124, 5.838, 15.411], [2.2, 7.732, 15.423], [-0.374, 1.509, 13.369], [2.241, 2.156, 13.369], [0.374, 4.097, 13.369], [-1.494, 6.037, 13.369], [-3.361, 7.978, 13.369], [4.855, 2.803, 13.369], [2.988, 4.744, 13.369], [1.12, 6.684, 13.369], [4.108, 0.216, 13.369], [7.469, 3.45, 13.369], [5.602, 5.39, 13.369], [3.735, 7.331, 13.369], [6.722, 0.862, 13.369], [0.0, 0.0, 11.226], [2.614, 0.647, 11.226], [0.747, 2.587, 11.226], [-1.12, 4.528, 11.226], [-2.988, 6.468, 11.226], [5.228, 1.294, 11.226], [3.361, 3.234, 11.226], [1.494, 5.175, 11.226], [-0.374, 7.115, 11.226], [7.843, 1.941, 11.226], [5.975, 3.881, 11.226], [4.108, 5.822, 11.226], [2.241, 7.762, 11.226], [-0.374, 1.509, 9.085], [2.241, 2.156, 9.085], [0.374, 4.097, 9.085], [-1.494, 6.037, 9.085], [-3.361, 7.978, 9.085], [4.855, 2.803, 9.085], [2.988, 4.744, 9.085], [1.12, 6.684, 9.085], [4.108, 0.216, 9.085], [7.469, 3.45, 9.085], [5.602, 5.39, 9.085], [3.735, 7.331, 9.085], [6.722, 0.862, 9.085], [0.0, 0.0, 7.043], [2.614, 0.647, 7.043], [0.747, 2.587, 7.043], [-1.12, 4.528, 7.043], [-2.988, 6.468, 7.043], [5.228, 1.294, 7.043], [3.361, 3.234, 7.043], [1.494, 5.175, 7.043], [-0.374, 7.115, 7.043], [7.843, 1.941, 7.043], [5.975, 3.881, 7.043], [4.108, 5.822, 7.043], [2.241, 7.762, 7.043]]}}, {"contact_thickness": "6 planes", "contact_strains": [-0.0012, -0.0012], "area_A2": 81.65, "weight": 0.5, "values": {"electron_barrier_eV": 0.924, "hole_barrier_eV": 1.023, "work_function_of_slab_underside_eV": 5.162, "vacuum_level_change_on_adding_sheet_eV": 0.078, "rigid_work_of_separation_J_per_m2": 1.367, "spacing_between_outer_planes_A": 2.438}, "largest_force_eV_per_A": 0.024, "structure_from_learned_potential": {"cell_A": [[9.71, 0.0, 0.0], [-4.855, 8.409, 0.0], [0.0, 0.0, 30.319]], "symbols": ["Mo", "S", "Se", "Mo", "S", "Se", "Mo", "S", "Se", "Mo", "S", "Se", "Mo", "S", "Se", "Mo", "S", "Se", "Mo", "S", "Se", "Mo", "S", "Se", "Mo", "S", "Se", "Ru", "Ru", "Ru", "Ru", "Ru", "Ru", "Ru", "Ru", "Ru", "Ru", "Ru", "Ru", "Ru", "Ru", "Ru", "Ru", "Ru", "Ru", "Ru", "Ru", "Ru", "Ru", "Ru", "Ru", "Ru", "Ru", "Ru", "Ru", "Ru", "Ru", "Ru", "Ru", "Ru", "Ru", "Ru", "Ru", "Ru", "Ru", "Ru", "Ru", "Ru", "Ru", "Ru", "Ru", "Ru", "Ru", "Ru", "Ru", "Ru", "Ru", "Ru", "Ru", "Ru", "Ru", "Ru", "Ru", "Ru", "Ru", "Ru", "Ru", "Ru", "Ru", "Ru", "Ru", "Ru", "Ru", "Ru", "Ru", "Ru", "Ru", "Ru", "Ru", "Ru", "Ru", "Ru", "Ru", "Ru", "Ru"], "positions_A": [[3.507, 5.262, 21.732], [3.491, 7.132, 23.243], [3.5, 7.109, 19.933], [1.873, 8.061, 21.72], [1.88, 9.913, 23.259], [1.882, 9.928, 19.986], [0.256, 10.836, 21.741], [0.241, 12.698, 23.28], [0.304, 12.689, 20.043], [6.735, 5.228, 21.79], [6.685, 7.124, 23.295], [6.728, 7.065, 20.078], [5.1, 8.058, 21.717], [5.12, 9.92, 23.262], [5.129, 9.98, 20.002], [3.507, 10.866, 21.751], [3.505, 12.712, 23.319], [3.521, 12.755, 20.1], [9.965, 5.281, 21.793], [9.969, 7.162, 23.297], [9.901, 7.133, 20.083], [8.311, 8.056, 21.778], [8.334, 9.938, 23.276], [8.306, 9.91, 20.005], [6.73, 10.885, 21.748], [6.755, 12.75, 23.284], [6.721, 12.786, 20.049], [-0.002, 0.018, 17.553], [2.634, 0.663, 17.573], [0.726, 2.565, 17.578], [-1.136, 4.514, 17.615], [-2.982, 6.506, 17.603], [5.242, 1.286, 17.563], [3.361, 3.233, 17.55], [1.512, 5.142, 17.59], [-0.337, 7.108, 17.605], [7.812, 1.924, 17.57], [5.952, 3.9, 17.588], [4.116, 5.842, 17.564], [2.263, 7.745, 17.555], [-0.374, 1.509, 15.519], [2.241, 2.156, 15.519], [0.374, 4.097, 15.519], [-1.494, 6.037, 15.519], [-3.361, 7.978, 15.519], [4.855, 2.803, 15.519], [2.988, 4.744, 15.519], [1.12, 6.684, 15.519], [4.108, 0.216, 15.519], [7.469, 3.45, 15.519], [5.602, 5.39, 15.519], [3.735, 7.331, 15.519], [6.722, 0.862, 15.519], [0.0, 0.0, 13.349], [2.614, 0.647, 13.349], [0.747, 2.587, 13.349], [-1.12, 4.528, 13.349], [-2.988, 6.468, 13.349], [5.228, 1.294, 13.349], [3.361, 3.234, 13.349], [1.494, 5.175, 13.349], [-0.374, 7.115, 13.349], [7.843, 1.941, 13.349], [5.975, 3.881, 13.349], [4.108, 5.822, 13.349], [2.241, 7.762, 13.349], [-0.374, 1.509, 11.224], [2.241, 2.156, 11.224], [0.374, 4.097, 11.224], [-1.494, 6.037, 11.224], [-3.361, 7.978, 11.224], [4.855, 2.803, 11.224], [2.988, 4.744, 11.224], [1.12, 6.684, 11.224], [4.108, 0.216, 11.224], [7.469, 3.45, 11.224], [5.602, 5.39, 11.224], [3.735, 7.331, 11.224], [6.722, 0.862, 11.224], [0.0, 0.0, 9.058], [2.614, 0.647, 9.058], [0.747, 2.587, 9.058], [-1.12, 4.528, 9.058], [-2.988, 6.468, 9.058], [5.228, 1.294, 9.058], [3.361, 3.234, 9.058], [1.494, 5.175, 9.058], [-0.374, 7.115, 9.058], [7.843, 1.941, 9.058], [5.975, 3.881, 9.058], [4.108, 5.822, 9.058], [2.241, 7.762, 9.058], [-0.374, 1.509, 7.0], [2.241, 2.156, 7.0], [0.374, 4.097, 7.0], [-1.494, 6.037, 7.0], [-3.361, 7.978, 7.0], [4.855, 2.803, 7.0], [2.988, 4.744, 7.0], [1.12, 6.684, 7.0], [4.108, 0.216, 7.0], [7.469, 3.45, 7.0], [5.602, 5.39, 7.0], [3.735, 7.331, 7.0], [6.722, 0.862, 7.0]]}, "structure_after_dft": {"cell_A": [[9.71, 0.0, 0.0], [-4.855, 8.409, 0.0], [0.0, 0.0, 30.319]], "symbols": ["Mo", "S", "Se", "Mo", "S", "Se", "Mo", "S", "Se", "Mo", "S", "Se", "Mo", "S", "Se", "Mo", "S", "Se", "Mo", "S", "Se", "Mo", "S", "Se", "Mo", "S", "Se", "Ru", "Ru", "Ru", "Ru", "Ru", "Ru", "Ru", "Ru", "Ru", "Ru", "Ru", "Ru", "Ru", "Ru", "Ru", "Ru", "Ru", "Ru", "Ru", "Ru", "Ru", "Ru", "Ru", "Ru", "Ru", "Ru", "Ru", "Ru", "Ru", "Ru", "Ru", "Ru", "Ru", "Ru", "Ru", "Ru", "Ru", "Ru", "Ru", "Ru", "Ru", "Ru", "Ru", "Ru", "Ru", "Ru", "Ru", "Ru", "Ru", "Ru", "Ru", "Ru", "Ru", "Ru", "Ru", "Ru", "Ru", "Ru", "Ru", "Ru", "Ru", "Ru", "Ru", "Ru", "Ru", "Ru", "Ru", "Ru", "Ru", "Ru", "Ru", "Ru", "Ru", "Ru", "Ru", "Ru", "Ru", "Ru"], "positions_A": [[3.495, 5.252, 21.696], [3.485, 7.13, 23.189], [3.486, 7.102, 19.908], [1.864, 8.065, 21.681], [1.874, 9.918, 23.212], [1.875, 9.937, 19.949], [0.25, 10.848, 21.706], [0.232, 12.703, 23.238], [0.299, 12.694, 19.996], [6.725, 5.231, 21.76], [6.688, 7.13, 23.244], [6.729, 7.061, 20.038], [5.101, 8.056, 21.674], [5.121, 9.916, 23.21], [5.131, 9.975, 19.956], [3.503, 10.86, 21.714], [3.499, 12.709, 23.27], [3.514, 12.753, 20.068], [9.965, 5.272, 21.763], [9.967, 7.16, 23.247], [9.897, 7.124, 20.041], [8.317, 8.064, 21.738], [8.336, 9.94, 23.231], [8.311, 9.915, 19.949], [6.732, 10.877, 21.708], [6.75, 12.737, 23.24], [6.709, 12.781, 20.001], [-0.022, 0.02, 17.529], [2.63, 0.666, 17.544], [0.703, 2.568, 17.548], [-1.138, 4.514, 17.586], [-2.986, 6.514, 17.577], [5.241, 1.274, 17.539], [3.362, 3.229, 17.532], [1.512, 5.144, 17.558], [-0.334, 7.106, 17.577], [7.806, 1.91, 17.544], [5.952, 3.903, 17.557], [4.127, 5.866, 17.541], [2.28, 7.742, 17.534], [-0.374, 1.509, 15.504], [2.241, 2.156, 15.504], [0.374, 4.097, 15.504], [-1.494, 6.037, 15.504], [-3.361, 7.978, 15.504], [4.855, 2.803, 15.504], [2.988, 4.744, 15.504], [1.12, 6.684, 15.504], [4.108, 0.216, 15.504], [7.469, 3.45, 15.504], [5.602, 5.39, 15.504], [3.735, 7.331, 15.504], [6.722, 0.862, 15.504], [0.0, 0.0, 13.371], [2.614, 0.647, 13.371], [0.747, 2.587, 13.371], [-1.12, 4.528, 13.371], [-2.988, 6.468, 13.371], [5.228, 1.294, 13.371], [3.361, 3.234, 13.371], [1.494, 5.175, 13.371], [-0.374, 7.115, 13.371], [7.843, 1.941, 13.371], [5.975, 3.881, 13.371], [4.108, 5.822, 13.371], [2.241, 7.762, 13.371], [-0.374, 1.509, 11.218], [2.241, 2.156, 11.218], [0.374, 4.097, 11.218], [-1.494, 6.037, 11.218], [-3.361, 7.978, 11.218], [4.855, 2.803, 11.218], [2.988, 4.744, 11.218], [1.12, 6.684, 11.218], [4.108, 0.216, 11.218], [7.469, 3.45, 11.218], [5.602, 5.39, 11.218], [3.735, 7.331, 11.218], [6.722, 0.862, 11.218], [0.0, 0.0, 9.089], [2.614, 0.647, 9.089], [0.747, 2.587, 9.089], [-1.12, 4.528, 9.089], [-2.988, 6.468, 9.089], [5.228, 1.294, 9.089], [3.361, 3.234, 9.089], [1.494, 5.175, 9.089], [-0.374, 7.115, 9.089], [7.843, 1.941, 9.089], [5.975, 3.881, 9.089], [4.108, 5.822, 9.089], [2.241, 7.762, 9.089], [-0.374, 1.509, 7.048], [2.241, 2.156, 7.048], [0.374, 4.097, 7.048], [-1.494, 6.037, 7.048], [-3.361, 7.978, 7.048], [4.855, 2.803, 7.048], [2.988, 4.744, 7.048], [1.12, 6.684, 7.048], [4.108, 0.216, 7.048], [7.469, 3.45, 7.048], [5.602, 5.39, 7.048], [3.735, 7.331, 7.048], [6.722, 0.862, 7.048]]}}], "notes_on_the_results": {"notes": ["the sheet is polar, so its ionisation energy and affinity are those of the side that faces the contact; on the free sheet's far side the vacuum level differs from that side's by +0.74 eV, in r²SCAN", "the sheet is chemically bound, by over 1 J/m², so mixed states may lie in its gap, and the barriers only say where the free sheet's edges would lie"]}, "run_times": ["starting structure from the learned potential PET-MAD, 2 runs (92 to 105 atoms): 50 to 65 s each on 16 vCPUs (AMD EPYC).", "r²SCAN+rVV10 relaxation in our DFT code (92 atoms): 374 s on 16 vCPUs (AMD EPYC).", "r²SCAN+rVV10 single point in our DFT code, 2 runs (92 to 105 atoms): 240 to 278 s each on 60 vCPUs (AMD EPYC).", "r²SCAN+rVV10 single points on the whole and its two parts in our DFT code (92 atoms): 261 s on 16 vCPUs (Intel Xeon).", "r²SCAN+rVV10 relaxation in our DFT code (105 atoms): 172 s on 60 vCPUs (AMD EPYC).", "r²SCAN+rVV10 single points on the whole and its two parts in our DFT code (105 atoms): 111 s on 60 vCPUs (AMD EPYC)."]}